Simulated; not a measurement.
{"formula": "V2O2(CN2)", "space_group": "P-3m1", "property": "Bader charges", "method": {"name": "r²SCAN, with Bader's analysis of the density", "program": "our DFT code", "known_error": "In our tests on over 100 crystals, our DFT code's and VASP's mean charges of an element differed by 0.01 e in the median, and by about 0.3 e at most, in perchlorates, where our DFT code's match a calculation with all the electrons."}, "notes": ["A Bader charge is not an oxidation state: in a salt it's usually smaller, and in an alloy it also counts how the atoms share the space.", "Our own script averages the atoms' charges, and gives any maximum of the density on a bond between two like atoms of a non-metal or metalloid to those atoms.", "The remaining notes are on the crystal's structure and ground state.", "r²SCAN can choose the wrong magnetic order, or give one to a crystal that really has none."], "caution": "The crystal's structure or ground state is in some doubt; see the notes after the results.", "structure": {"cell": {"a": 3.264, "c": 7.698}, "sites": [["V", "2d", "1/3", "2/3", 0.3273], ["C", "1a", 0, 0, 0], ["O", "2d", "1/3", "2/3", 0.597], ["N", "2c", 0, 0, 0.159]], "relaxed_in": "r²SCAN", "starting_structure": "a calculated one from the Alexandria database"}, "values": {"mean_charges_e": {"V": 1.9, "C": 1.79, "O": -1.19, "N": -1.6}, "mean_basin_volumes_Å3": {"V": 8.3, "C": 6.1, "O": 10.1, "N": 14.1}}, "ground_state": {"method": "r²SCAN", "program": "our DFT code", "energy_above_hull_meV_per_atom": 124, "magnetic_order": "ferromagnetic"}, "notes_on_the_results": {"notes": ["The remaining notes are on the crystal's structure and ground state.", "Without a U, the gap in r²SCAN of a compound with moments on an open d shell can be several times too narrow."]}, "run_times": {"this_property": ["Our DFT code, r²SCAN single point with Bader charges (7 atoms, 576 k-points, spin-polarised): 17 s on 4 vCPUs (AMD EPYC)."]}}